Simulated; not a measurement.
{"formula": "HfZrAs2Se2", "space_group": "Imm2", "property": "orbital make-up of the electronic states", "method": {"name": "r²SCAN, with Löwdin's projections of the states", "program": "our DFT code", "known_error": "In our tests on 61 crystals, our DFT code and VASP agreed within 0.05 eV on a centre and 1 point on a share nine times in ten, but another choice of orbitals often changes a share by 10 to 60% of itself, and typically moves a centre by 0.1 eV, or by 0.3 for an early metal's d and 0.7 for a metal's p."}, "notes": ["Our DFT code projects the states on free atoms' orbitals, made orthogonal by Löwdin's method, and our own script averages over energy, so counts and shares are approximate.", "A shell's centre is the mean energy of the middle 80% of its filled states, over all its element's atoms, and its marks are the means around their 10% and 90% points. Its count includes its share of the bonds, so a formally empty shell has one too.", "Energies are from the Fermi level, and states are counted down to −17 eV. A shell may have gaps between its marks, so its centre is a mean and needn't be a level. Weight in a distant band can pull a mark far out, and the centre too.", "Densities of states are of both spins, and are converged to about 5%, except beside narrow peaks and in dips. Those at the Fermi level are averaged over about 0.1 eV, so beside a steep edge they take in its tail.", "The rest of the states lies in shells that aren't named, such as most elements' outer s, or in no orbital, as between the atoms. Most metals' empty p shells aren't projected on, so their neighbours' counts and shares take in part of that weight.", "These states are calculated without spin–orbit coupling, which would split Hf 5d and Se 4p."], "structure": {"cell": {"a": 3.672, "b": 5.219, "c": 12.787}, "sites": [["Hf", "2a", 0, 0, 0], ["Zr", "2a", 0, 0, 0.2633], ["As", "4d", 0, 0.2377, 0.631], ["Se", "2b", 0, 0.5, 0.3442], ["Se", "2b", 0, 0.5, 0.9222]], "relaxed_in": "r²SCAN", "starting_structure": "a calculated one from the Open Quantum Materials Database"}, "values": {"filled_shells": {"Hf 5d": {"electrons_per_atom": 2.9, "centre_eV": null, "lower_mark_eV": null, "upper_mark_eV": -0.8}, "Zr 4d": {"electrons_per_atom": 2.9, "centre_eV": null, "lower_mark_eV": null, "upper_mark_eV": -0.7}, "As 4s": {"electrons_per_atom": 1.6, "centre_eV": -10.79, "lower_mark_eV": -12.6, "upper_mark_eV": -6.2}, "As 4p": {"electrons_per_atom": 3.5, "centre_eV": -2.91, "lower_mark_eV": null, "upper_mark_eV": -0.9}, "Se 4p": {"electrons_per_atom": 4.5, "centre_eV": -3.14, "lower_mark_eV": -5.2, "upper_mark_eV": -1.2}}, "states_at_the_fermi_level_per_eV_per_atom": 0.14, "mean_states_per_eV_per_atom_in_ranges_from_the_fermi_level": {"−1.5 to 0 eV": 0.52, "−0.3 to 0 eV": 0.23, "0 to 0.3 eV": 0.11, "0 to 1.5 eV": 0.15}, "shares_at_the_fermi_level_percent": {"As 4p": 32, "Zr 4d": 27, "Hf 5d": 24, "Se 4p": 13, "As 4s": 1, "the rest": 3}, "states_at_the_fermi_level_per_eV_per_atom_of_its_element": {"Hf 5d": 0.2, "Zr 4d": 0.22, "As 4s": 0.003, "As 4p": 0.13, "Se 4p": 0.053}}, "ground_state": {"method": "r²SCAN", "program": "our DFT code", "energy_above_hull_meV_per_atom": 23, "magnetic_order": "none"}, "notes_on_the_results": {"notes": ["Part of Hf 5d lies far down, among the s bands, which pull its lower mark down to −9.9 eV, and can pull its centre too, which comes out at −3.10 eV, so neither is given as a value.", "Part of Zr 4d lies far down, among the s bands, which pull its lower mark down to −8.6 eV, and can pull its centre too, which comes out at −2.71 eV, so neither is given as a value.", "Part of As 4p lies far down, among the s bands, which pull its lower mark down to −6.9 eV, so that isn't given as a value.", "Within 1.5 eV of the Fermi level the density of states, per eV and atom and averaged over about 0.1 eV, is highest (0.96) at −1.30 eV. Within 1.5 eV of the Fermi level it is lowest (0.100) at +0.05 eV."]}, "run_times": {"this_property": ["Our DFT code, r²SCAN single point with density of states (6 atoms, 10×10×10 k-mesh, 19×19×19 k-mesh for the density of states): 63 s on 16 vCPUs (AMD EPYC)."]}}